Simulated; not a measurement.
{"formula": "La5Zn4Ga", "space_group": "P4/mmm", "property": "relaxed structure and formation energy", "method": {"name": "r²SCAN", "program": "dft", "known_error": "On alloys and other crystals with few anions or none in our tests, it missed measured formation enthalpies by 0.05 eV per atom and volumes by 1.5% on average. Its competing phases and elements may have used any of our builds. Put on one zero, their energies agreed within 0.13 meV per atom in nine of ten, but about one magnetic run in fifty ended in another state."}, "notes": ["A learned potential took the relaxation's first steps, and DFT finished it. No distortion of lower symmetry was looked for, except any that an order of spins or orbitals brings, so the crystal may be unstable against one.", "The hull is built from a list of measured and predicted phases of these elements, in the same method. Most of those were relaxed by a learned potential and then loosely by DFT, which in a few left the potential's cell as it was.", "The states at the Fermi level are averaged over about 0.1 eV.", "A label such as La1 counts that element's sites, in the structure's order.", "The formation energy is relative to double hcp La, hcp Zn and α-Ga.", "Our list of phases has no other structure of this formula, so none was compared."], "caution": "Some of these results are doubtful; see the notes after them.", "values": {"formation_energy_eV_per_atom": -0.385, "energy_above_hull_meV_per_atom": 19, "cohesive_energy_eV_per_atom": 3.22, "band_gap_eV": 0.0, "states_at_fermi_level_per_eV_per_atom": 0.94, "unenhanced_sommerfeld_coefficient_mJ_per_K2_per_mol_of_atoms": 2.21, "density_g_per_cm3": 6.41, "volume_Å3_per_atom": 26.56, "magnetic_order": "ferromagnetic", "kind_of_order_is_decided_in_this_method": false, "net_moment_μB_per_formula_unit": 0.41, "dimensions_of_bonding": 3, "is_polar": false, "nearest_neighbours_Å": {"La–Zn": 3.24, "La–Ga": 3.26}, "neighbours": {"La1": "8 Zn at 3.26 Å and 6 La (4 at 3.75 and 2 at 3.76 Å)", "La2": "8 Zn at 3.24 Å and 6 La (4 at 3.75, 1 at 3.76 and 1 at 3.79 Å)", "La3": "4 Ga at 3.26 Å, 4 Zn at 3.28 Å and 6 La (4 at 3.75, 1 at 3.78 and 1 at 3.79 Å)", "Zn1": "8 La (4 at 3.24 and 4 at 3.26 Å)", "Zn2": "8 La (4 at 3.24 and 4 at 3.28 Å)", "Ga": "8 La at 3.26 Å [cube]"}, "shortest_distances_of_other_pairs_Å": {"Zn–Zn": 3.72, "Ga–Ga": 3.75, "Zn–Ga": 3.82}, "lowest_mixture_of_other_formulas": [{"formula": "LaZn", "space_group": "Pm-3m", "share_of_atoms": 0.533, "formation_energy_eV_per_atom": -0.329, "structure_is_from": "the Materials Project"}, {"formula": "La5Ga3", "space_group": "P4/ncc", "share_of_atoms": 0.267, "formation_energy_eV_per_atom": -0.557, "structure_is_from": "the Materials Project"}, {"formula": "LaZn2", "space_group": "Imma", "share_of_atoms": 0.2, "formation_energy_eV_per_atom": -0.4, "structure_is_from": "the Materials Project"}], "energy_above_that_mixture_meV_per_atom": 19}, "structure": {"cell": {"a": 3.751, "c": 18.878}, "sites": [["La", "1a", 0, 0, 0], ["La", "2g", 0, 0, 0.199], ["La", "2g", 0, 0, 0.3999], ["Zn", "2h", 0.5, 0.5, 0.1003], ["Zn", "2h", 0.5, 0.5, 0.2976], ["Ga", "1d", 0.5, 0.5, 0.5]], "relaxed_in": "r²SCAN", "before_relaxation": {"source": "a calculated one from the Alexandria database", "space_group": "P4/mmm", "cell": {"a": 3.76, "c": 18.85}, "sites": [["La", "1a", 0, 0, 0], ["La", "2g", 0, 0, 0.2], ["La", "2g", 0, 0, 0.401], ["Zn", "2h", 0.5, 0.5, 0.0999], ["Zn", "2h", 0.5, 0.5, 0.2988], ["Ga", "1d", 0.5, 0.5, 0.5]]}}, "notes_on_the_results": {"notes": ["The relaxed crystal is itself among the listed phases, one from Alexandria.", "The magnetic order is undecided, since the lowest states are too close to rank with confidence. DFT often gives a metal weak moments that the real one lacks, so this one's may not be real."]}, "run_times": {"relaxation_and_ground_state": ["The learned potential PET-MAD, first guess at the structure, which DFT may not use (10 atoms): 12 s on 4 vCPUs (AMD EPYC).", "r²SCAN single point, 6 runs (10 atoms): from 18 s (256 k-points, light settings) to 46 s (256 k-points, spin-polarised, light settings) on 4 vCPUs (AMD EPYC), summing to 3.1 min.", "r²SCAN single point, 6 runs (spin-polarised): from 10 s to 25 s (both of those: 20 atoms, 128 k-points, light settings) on 16 vCPUs (AMD EPYC), summing to 1.7 min.", "r²SCAN relaxation (10 atoms, 144 k-points, spin-polarised, 4 steps): 16 s on 16 vCPUs (AMD EPYC).", "r²SCAN single point with band energies (10 atoms, 507 k-points, bands at 100 k-points, spin-polarised): 28 s on 16 vCPUs (AMD EPYC).", "Together these used 52 vCPU-minutes."]}}